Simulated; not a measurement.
{"series": "CH3N(CH2)CH2CH2N(CH3)CH3* → CH3N(CH)CH2CH2N(CH3)CH3* + H*, on the clean faces of conductors", "what_changes": "the face", "about": "These values are gathered from the members' own records, and the series may have further members that aren't given here. A pair of members is compared in the methods that have both. The methods disagree on it if two put it in opposite orders, each by more than any stated margin, and it's otherwise too close to tell if one is within that margin. Signs are counted likewise. A percentage is null where the mean size is within the margin. Agreement between methods doesn't show that they're right.", "quantities": [{"quantity": "the reaction's energy, in eV", "methods_and_checks": ["Plane-wave PAW DFT. rev-vdW-DF2 made the structures and vibrations, from starts that learned potentials proposed, and r²SCAN+rVV10, optB88-vdW and RPBE are single points on those structures. optB88-vdW is close kin to rev-vdW-DF2, so their agreement shows little, and RPBE has no dispersion, so it binds large fragments too weakly. A star marks what is adsorbed. Each fragment is alone in its cell on a clean face, where a film that grows is crowded and rough. Energies are electronic, with no zero-point energy unless they say so. Against 9 binding energies of H, O and small molecules on Ru, Rh and Ir, derived from measurements, the mean absolute error was 0.33 eV (29% of the mean size) in rev-vdW-DF2, 0.49 (43%) in r²SCAN+rVV10, 0.33 (29%) in optB88-vdW and 0.29 (25%) in RPBE. In rev-vdW-DF2, all of them were too strong. RPBE's error is mostly that of NH₃ and two alkanes, which it binds too weakly or not at all. In rev-vdW-DF2, 7 differences between them of over 0.2 eV (0.61 on average) were 25% off, and 100% had the right sign. So rev-vdW-DF2 missed our pass mark (0.2 eV and 25%, with differences under 50% off and 85% right in sign). Trends between faces are barely tested. No measured case had a halogen, a precursor or a large ligand, or was on Mo or a compound."], "members": [{"member": "CoAl(110)", "rev-vdW-DF2": -0.47, "r²SCAN+rVV10": -0.5, "optB88-vdW": -0.42, "RPBE": -0.61}, {"member": "NiAl(110)", "rev-vdW-DF2": 0.18, "r²SCAN+rVV10": 0.08, "optB88-vdW": 0.22, "RPBE": 0.36}, {"member": "Ni₂Al₃(10-11)", "rev-vdW-DF2": 0.09, "r²SCAN+rVV10": 0.13, "optB88-vdW": 0.03, "RPBE": 0.14}], "agreement": {"margin": 0.05, "all methods but RPBE": {"on_each_member's_sign": {"agree": 2, "disagree": 0, "too_close_to_tell": 1}, "on_each_pair's_order": {"agree": 2, "disagree": 0, "too_close_to_tell": 1}}, "all methods": {"on_each_member's_sign": {"agree": 2, "disagree": 0, "too_close_to_tell": 1}, "on_each_pair's_order": {"agree": 2, "disagree": 0, "too_close_to_tell": 1}}, "r²SCAN+rVV10 against rev-vdW-DF2": {"on_each_member's_sign": {"agree": 3, "disagree": 0}, "on_each_pair's_order": {"agree": 2, "disagree": 0, "too_close_to_tell": 1}, "mean_difference": -0.03, "mean_absolute_difference_as_percent_of_the_mean_size": 23.0, "mean_absolute_difference_in_changes_between_members_as_percent_of_their_mean_size": 21.5}, "optB88-vdW against rev-vdW-DF2": {"on_each_member's_sign": {"agree": 2, "disagree": 0, "too_close_to_tell": 1}, "on_each_pair's_order": {"agree": 3, "disagree": 0}, "mean_difference": 0.01, "mean_absolute_difference_as_percent_of_the_mean_size": 20.3, "mean_absolute_difference_in_changes_between_members_as_percent_of_their_mean_size": 16.9}, "RPBE against rev-vdW-DF2": {"on_each_member's_sign": {"agree": 3, "disagree": 0}, "on_each_pair's_order": {"agree": 3, "disagree": 0}, "mean_difference": 0.03, "mean_absolute_difference_as_percent_of_the_mean_size": 50.0, "mean_absolute_difference_in_changes_between_members_as_percent_of_their_mean_size": 49.2}}}, {"quantity": "the barrier, as the rise from the reactants to the highest of them, the top and the products, in eV", "methods_and_checks": ["Plane-wave PAW DFT. rev-vdW-DF2 made the structures and vibrations, from starts that learned potentials proposed, and r²SCAN+rVV10, optB88-vdW and RPBE are single points on those structures. optB88-vdW is close kin to rev-vdW-DF2, so their agreement shows little, and RPBE has no dispersion, so it binds large fragments too weakly. A star marks what is adsorbed. Each fragment is alone in its cell on a clean face, where a film that grows is crowded and rough. Energies are electronic, with no zero-point energy unless they say so. Against 15 barriers of small molecules on Ru, Rh, Ir and NiAl, derived from measurements (three are those of functionals that match molecular beams, one of them RPBE), the mean absolute error was 0.41 eV (46% of the mean size) in rev-vdW-DF2, 0.50 (55%) in r²SCAN+rVV10, 0.35 (39%) in optB88-vdW and 0.16 (18%) in RPBE. On average rev-vdW-DF2 put the 7 from the gas 0.56 eV (77%) too low, the 5 splittings on the surface 0.29 eV (31%) too low and the 3 recombinations 0.28 eV (22%) too high. In rev-vdW-DF2, 29 differences between them of over 0.2 eV (0.87 on average) were 58% off, and 86% had the right sign. So rev-vdW-DF2 missed our pass mark (0.2 eV and 25%, with differences under 50% off and 85% right in sign). RPBE met it. Trends between faces are barely tested. No measured case had a halogen, a precursor or a large ligand, or was on Mo or a silicide."], "members": [{"member": "CoAl(110)", "rev-vdW-DF2": 0.24, "r²SCAN+rVV10": 0.27, "optB88-vdW": 0.28, "RPBE": 0.29}, {"member": "NiAl(110)", "rev-vdW-DF2": 0.7, "r²SCAN+rVV10": 0.67, "optB88-vdW": 0.74, "RPBE": 0.88}, {"member": "Ni₂Al₃(10-11)", "rev-vdW-DF2": 1.22, "r²SCAN+rVV10": 1.32, "optB88-vdW": 1.21, "RPBE": 0.99}], "agreement": {"margin": 0.05, "all methods but RPBE": {"on_each_member's_sign": {"agree": 3, "disagree": 0}, "on_each_pair's_order": {"agree": 3, "disagree": 0}}, "all methods": {"on_each_member's_sign": {"agree": 3, "disagree": 0}, "on_each_pair's_order": {"agree": 3, "disagree": 0}}, "r²SCAN+rVV10 against rev-vdW-DF2": {"on_each_member's_sign": {"agree": 3, "disagree": 0}, "on_each_pair's_order": {"agree": 3, "disagree": 0}, "mean_difference": 0.0333, "mean_absolute_difference_as_percent_of_the_mean_size": 7.4, "mean_absolute_difference_in_changes_between_members_as_percent_of_their_mean_size": 13.3}, "optB88-vdW against rev-vdW-DF2": {"on_each_member's_sign": {"agree": 3, "disagree": 0}, "on_each_pair's_order": {"agree": 3, "disagree": 0}, "mean_difference": 0.0233, "mean_absolute_difference_as_percent_of_the_mean_size": 4.2, "mean_absolute_difference_in_changes_between_members_as_percent_of_their_mean_size": 5.1}, "RPBE against rev-vdW-DF2": {"on_each_member's_sign": {"agree": 3, "disagree": 0}, "on_each_pair's_order": {"agree": 3, "disagree": 0}, "mean_difference": 0.0, "mean_absolute_difference_as_percent_of_the_mean_size": 21.3, "mean_absolute_difference_in_changes_between_members_as_percent_of_their_mean_size": 41.8}}}]}